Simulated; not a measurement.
{"material": "amorphous Ca₂La₂O₅ on Si", "family": "amorphous insulators on silicon, germanium and other cubic channels", "design": {"channel": "Si", "host": "La", "guest": "Ca", "share": 0.5, "nitrogen": 0}, "what": "one periodic stack of amorphous Ca₂La₂O₅ and Si(001), with two interfaces", "formula": "Ca24La24O76Si88", "method": "A stack is periodic, with two abrupt interfaces on Si(001), and has no native oxide, interlayer, hydrogen or fixed charge. The insulator has just enough extra anions to take the electrons of the faces' cut bonds. The insulator was melted and quenched between the faces by the learned potential PET-MAD, with every mass set to 25 u, under restraints that keep the channel whole, its back bonds free of anions, the anions apart and the film unpolarised. Then r²SCAN relaxed it for up to about eight steps at one k-point, with the channel's inner planes held, and lined up the two sides by the potentials at their atoms. The insulator's edges are medians over 6 cells of the glass alone, which PET-MAD quenched and r²SCAN relaxed. They are from PBE0 with 1/ε∞ of exact exchange, in one snapshot of PET-MAD's zero-point and 300 K vibrations. The channel's edges are HSE06's at r²SCAN's lattice, with the valence edge raised as spin–orbit coupling raises r²SCAN's. The code is our DFT code, but for the channel's lattice and spin–orbit shift and the glass's ε∞, which are VASP's.", "check_against_measurements": {"summary": "This method failed its check, against internal photoemission from one group on 12 channels and photoemission from seven groups on silicon. Between channels, a change in the insulator's conduction edge over the channel's valence edge was 0.68 eV off (root mean square), where 0.5 was allowed and predicting no change gives 0.70. A change of insulator was 0.69 eV off for electrons, against 0.64, and 0.87 for holes, against 0.92. Without silica, both were about twice as far off as predicting no change. Against internal photoemission, the conduction edges of insulators other than silica lay 0.5 eV too low on silicon, on average, and 0.5 eV too high on germanium. Barriers for holes were 0.7 eV too high on average, and Al₂O₃'s and HfO₂'s on silicon 0.9 to 2.3 eV too high. Nine of the alloy channels weren't compared, SiGe among them. The channel's gap, which the barrier for electrons subtracts, is unchecked, as are the density, the permittivity and the bonds.", "properties": {}}, "caveats": ["The potential feels no long-range field, and it sets where the ions near the interface end up, and so the interface's dipole. Melting eight pairs again in r²SCAN moved their mean barriers by up to 0.7 eV, and the standard errors leave that out.", "A stack has a gap if r²SCAN gives it over 0.3 eV at its one k-point. The others are averaged in, and the mean is unsound if they are the majority.", "By our own rule, a cell is partly crystallised if its cations' strongest Bragg peak is over half a perfect crystal's. Glassy ones have 0.15 to 0.4 of it, and some lie between.", "The hybrid's gaps of these glasses can miss those of real films by about 2 eV either way. Silica's is 9.9 eV against a measured 8.9 (Afanas'ev and Stesmans, 2000)."], "against_photoemission": "This very pair wasn't compared. In the check's AlLaO₃ on Si, the insulator's conduction edge over the channel's valence edge is within 0.1 eV of one group's measured value, and the barrier for holes is 0.36 eV above what follows from that group's gap of the insulator. In the check's LaLuO₃ on Si, the insulator's conduction edge over the channel's valence edge is 0.12 eV below one group's measured value, and the barrier for holes is 0.21 eV above what follows from that group's gap of the insulator. In the check's LaScO₃ on Si, the insulator's conduction edge over the channel's valence edge is 0.18 eV below one group's measured value, and the barrier for holes is within 0.1 eV of what follows from that group's gap of the insulator. This design may miss by another amount.", "this_stack": {"electron_barrier_ev": 1.888, "hole_barrier_ev": 2.05, "r2scan_gap_at_one_k_point_ev": 1.193}, "mean_of_all_stacks": {"electron_barrier_ev": 1.718, "hole_barrier_ev": 2.22, "percent_with_a_gap": 100.0}, "partly_crystallised": false, "strongest_bragg_peak_of_the_cations": 0.237, "mean_atom_of_the_channel_faces": {"bonds_to_insulator_anions": 2.0, "bonds_to_insulator_cations": 0.0, "bonds_along_the_face": 0.0, "share_with_under_four_bonds": 0.0}, "largest_force_left_ev_angstrom": 0.04, "quench_ps": 13.8, "structure_from_learned_potential": {"lattice_angstrom": [[10.88, 0.0, 0.0], [0.0, 10.88, 0.0], [0.0, 0.0, 33.732]], "sites_fractional": [["Si", 0.9834, 0.9742, 0.4052], ["Si", 0.2658, 0.2753, 0.405], ["Si", 0.0264, 0.5106, 0.3984], ["Si", 0.2286, 0.7223, 0.4018], ["Si", 0.517, 0.0258, 0.4057], ["Si", 0.7265, 0.2286, 0.4033], ["Si", 0.4764, 0.4831, 0.4065], ["Si", 0.7711, 0.773, 0.4048], ["Si", 0.13, 0.3702, 0.3592], ["Si", 0.3742, 0.129, 0.3655], ["Si", 0.1232, 0.8706, 0.3637], ["Si", 0.3778, 0.6235, 0.3624], ["Si", 0.6195, 0.3748, 0.3655], ["Si", 0.8744, 0.1206, 0.3646], ["Si", 0.6251, 0.8795, 0.3648], ["Si", 0.8743, 0.6253, 0.3646], ["Si", 0.997, 0.246, 0.3226], ["Si", 0.2501, 0.0004, 0.3245], ["Si", 0.9983, 0.7485, 0.3225], ["Si", 0.2527, 0.5012, 0.3211], ["Si", 0.4982, 0.251, 0.3231], ["Si", 0.7503, 0.9996, 0.3227], ["Si", 0.502, 0.7524, 0.3234], ["Si", 0.7478, 0.4988, 0.3245], ["Si", 0.125, 0.125, 0.2822], ["Si", 0.375, 0.375, 0.2822], ["Si", 0.125, 0.625, 0.2822], ["Si", 0.375, 0.875, 0.2822], ["Si", 0.625, 0.125, 0.2822], ["Si", 0.875, 0.375, 0.2822], ["Si", 0.625, 0.625, 0.2822], ["Si", 0.875, 0.875, 0.2822], ["Si", 0.0, 0.0, 0.2419], ["Si", 0.25, 0.25, 0.2419], ["Si", 0.0, 0.5, 0.2419], ["Si", 0.25, 0.75, 0.2419], ["Si", 0.5, 0.0, 0.2419], ["Si", 0.75, 0.25, 0.2419], ["Si", 0.5, 0.5, 0.2419], ["Si", 0.75, 0.75, 0.2419], ["Si", 0.125, 0.375, 0.2016], ["Si", 0.375, 0.125, 0.2016], ["Si", 0.125, 0.875, 0.2016], ["Si", 0.375, 0.625, 0.2016], ["Si", 0.625, 0.375, 0.2016], ["Si", 0.875, 0.125, 0.2016], ["Si", 0.625, 0.875, 0.2016], ["Si", 0.875, 0.625, 0.2016], ["Si", 0.0, 0.25, 0.1613], ["Si", 0.25, 0.0, 0.1613], ["Si", 0.0, 0.75, 0.1613], ["Si", 0.25, 0.5, 0.1613], ["Si", 0.5, 0.25, 0.1613], ["Si", 0.75, 0.0, 0.1613], ["Si", 0.5, 0.75, 0.1613], ["Si", 0.75, 0.5, 0.1613], ["Si", 0.125, 0.125, 0.1209], ["Si", 0.375, 0.375, 0.1209], ["Si", 0.125, 0.625, 0.1209], ["Si", 0.375, 0.875, 0.1209], ["Si", 0.625, 0.125, 0.1209], ["Si", 0.875, 0.375, 0.1209], ["Si", 0.625, 0.625, 0.1209], ["Si", 0.875, 0.875, 0.1209], ["Si", 0.0011, 0.0006, 0.0817], ["Si", 0.2522, 0.2506, 0.0819], ["Si", 0.001, 0.5007, 0.0793], ["Si", 0.2539, 0.7471, 0.0796], ["Si", 0.5035, 0.9989, 0.0791], ["Si", 0.7502, 0.2524, 0.079], ["Si", 0.5029, 0.4993, 0.0804], ["Si", 0.7498, 0.7523, 0.0794], ["Si", 0.1401, 0.3821, 0.0406], ["Si", 0.3786, 0.1309, 0.0412], ["Si", 0.1264, 0.8756, 0.0418], ["Si", 0.3865, 0.6275, 0.0387], ["Si", 0.6258, 0.3785, 0.0375], ["Si", 0.8895, 0.1348, 0.0406], ["Si", 0.6309, 0.879, 0.036], ["Si", 0.8775, 0.6299, 0.0384], ["Si", 0.0407, 0.2382, 0.0004], ["Si", 0.2377, 0.0165, 0.0044], ["Si", 0.9889, 0.7778, 0.9984], ["Si", 0.2817, 0.4894, 0.9975], ["Si", 0.477, 0.2727, 0.9983], ["Si", 0.7882, 0.9916, 0.0013], ["Si", 0.526, 0.7289, 0.9953], ["Si", 0.7338, 0.5231, 0.9973], ["O", 0.8764, 0.8745, 0.4177], ["La", 0.1961, 0.4762, 0.4825], ["O", 0.0368, 0.5502, 0.517], ["Ca", 0.5645, 0.6679, 0.896], ["O", 0.8006, 0.4712, 0.958], ["O", 0.2402, 0.2572, 0.8713], ["La", 0.8353, 0.5432, 0.4839], ["Ca", 0.7239, 0.1386, 0.8341], ["O", 0.196, 0.0685, 0.6736], ["Ca", 0.226, 0.2713, 0.6819], ["La", 0.6822, 0.6166, 0.6219], ["O", 0.8862, 0.8837, 0.9864], ["Ca", 0.4234, 0.06, 0.6446], ["Ca", 0.388, 0.7238, 0.6503], ["O", 0.2202, 0.5544, 0.9596], ["La", 0.3302, 0.4455, 0.6009], ["O", 0.644, 0.1501, 0.893], ["Ca", 0.2557, 0.7631, 0.9276], ["La", 0.2045, 0.0922, 0.9132], ["La", 0.7774, 0.3656, 0.7091], ["O", 0.4545, 0.9669, 0.4445], ["O", 0.7472, 0.2331, 0.5742], ["O", 0.889, 0.9861, 0.8337], ["Ca", 0.0245, 0.2763, 0.8609], ["O", 0.3345, 0.4707, 0.529], ["Ca", 0.5273, 0.5468, 0.5204], ["O", 0.701, 0.4336, 0.5151], ["O", 0.4753, 0.9815, 0.7092], ["O", 0.7142, 0.7261, 0.4466], ["La", 0.7526, 0.8265, 0.8162], ["O", 0.3623, 0.3873, 0.4166], ["La", 0.9283, 0.1069, 0.7571], ["O", 0.0515, 0.5893, 0.7209], ["Ca", 0.7895, 0.0357, 0.5937], ["O", 0.9508, 0.2377, 0.5147], ["O", 0.6242, 0.0401, 0.6304], ["O", 0.0672, 0.2097, 0.8012], ["O", 0.007, 0.274, 0.7177], ["O", 0.7539, 0.2206, 0.7712], ["O", 0.1373, 0.1245, 0.9871], ["O", 0.3473, 0.8922, 0.6109], ["O", 0.4884, 0.6061, 0.5921], ["O", 0.5229, 0.4768, 0.8692], ["O", 0.1336, 0.609, 0.4146], ["O", 0.2045, 0.6568, 0.5959], ["La", 0.4614, 0.28, 0.8839], ["La", 0.9949, 0.6963, 0.5664], ["Ca", 0.1023, 0.9876, 0.8216], ["O", 0.0006, 0.3097, 0.9605], ["La", 0.5563, 0.9899, 0.9309], ["O", 0.3781, 0.7326, 0.8719], ["La", 0.6739, 0.4379, 0.812], ["O", 0.2341, 0.481, 0.7891], ["Ca", 0.7035, 0.8399, 0.5062], ["O", 0.2035, 0.2481, 0.4479], ["O", 0.1319, 0.3741, 0.6252], ["O", 0.8231, 0.3271, 0.8633], ["O", 0.4736, 0.7723, 0.9527], ["O", 0.9121, 0.5417, 0.6041], ["O", 0.2797, 0.7671, 0.4444], ["O", 0.6314, 0.6255, 0.982], ["Ca", 0.2416, 0.9625, 0.465], ["Ca", 0.6685, 0.9405, 0.6856], ["O", 0.403, 0.0378, 0.8881], ["O", 0.5151, 0.2585, 0.8181], ["La", 0.0932, 0.5779, 0.6532], ["O", 0.4109, 0.2797, 0.6366], ["O", 0.8778, 0.0014, 0.6968], ["O", 0.382, 0.7479, 0.7717], ["O", 0.8134, 0.6951, 0.5328], ["Ca", 0.3877, 0.5858, 0.8244], ["O", 0.9937, 0.4449, 0.4403], ["La", 0.2713, 0.9507, 0.7297], ["O", 0.5772, 0.4837, 0.7485], ["La", 0.7918, 0.2599, 0.9277], ["O", 0.6115, 0.9761, 0.8048], ["O", 0.998, 0.0515, 0.5985], ["O", 0.7902, 0.2827, 0.4425], ["La", 0.0359, 0.4277, 0.7674], ["O", 0.7981, 0.006, 0.5273], ["O", 0.0453, 0.0267, 0.4455], ["Ca", 0.1441, 0.9116, 0.6312], ["O", 0.7571, 0.0501, 0.9582], ["O", 0.3754, 0.3776, 0.9833], ["O", 0.5098, 0.7578, 0.5118], ["O", 0.5257, 0.2098, 0.9581], ["O", 0.5953, 0.7371, 0.6708], ["La", 0.5777, 0.6908, 0.7422], ["O", 0.5099, 0.5441, 0.4484], ["Ca", 0.011, 0.0399, 0.5319], ["La", 0.7325, 0.2127, 0.51], ["La", 0.9073, 0.9342, 0.9051], ["O", 0.762, 0.8028, 0.7456], ["O", 0.0346, 0.7313, 0.9552], ["O", 0.2906, 0.9559, 0.9641], ["La", 0.5374, 0.1472, 0.7546], ["O", 0.649, 0.4591, 0.6583], ["O", 0.6931, 0.8488, 0.8898], ["O", 0.6251, 0.1248, 0.4199], ["Ca", 0.9889, 0.136, 0.6614], ["O", 0.1229, 0.9149, 0.8863], ["O", 0.6125, 0.664, 0.816], ["La", 0.424, 0.9033, 0.831], ["O", 0.2172, 0.783, 0.6887], ["O", 0.6191, 0.2364, 0.6998], ["O", 0.9721, 0.1282, 0.9043], ["Ca", 0.9942, 0.2345, 0.45], ["O", 0.8401, 0.4848, 0.7724], ["O", 0.8504, 0.2799, 0.6472], ["O", 0.0601, 0.9221, 0.759], ["O", 0.1795, 0.9027, 0.5256], ["O", 0.3546, 0.25, 0.7342], ["O", 0.3164, 0.5284, 0.6749], ["Ca", 0.6381, 0.2528, 0.6317], ["La", 0.9379, 0.3366, 0.5886], ["Ca", 0.491, 0.7541, 0.4465], ["O", 0.9823, 0.7674, 0.6409], ["Ca", 0.0127, 0.5192, 0.9623], ["O", 0.2959, 0.0301, 0.7968], ["La", 0.3378, 0.7852, 0.5548], ["Ca", 0.2553, 0.6223, 0.7359], ["La", 0.9554, 0.8009, 0.7129], ["Ca", 0.2823, 0.2553, 0.7989], ["Ca", 0.4732, 0.3941, 0.6963]]}, "structure_after_r2scan": {"lattice_angstrom": [[10.88, 0.0, 0.0], [0.0, 10.88, 0.0], [0.0, 0.0, 33.732]], "sites_fractional": [["Si", 0.9808, 0.9743, 0.4044], ["Si", 0.2615, 0.2801, 0.4053], ["Si", 0.0176, 0.5111, 0.3974], ["Si", 0.2236, 0.7199, 0.4014], ["Si", 0.5137, 0.024, 0.4055], ["Si", 0.7228, 0.2273, 0.4032], ["Si", 0.4773, 0.4813, 0.4061], ["Si", 0.7676, 0.7746, 0.4049], ["Si", 0.1266, 0.3727, 0.3591], ["Si", 0.3701, 0.13, 0.3662], ["Si", 0.1212, 0.8706, 0.3633], ["Si", 0.3761, 0.6226, 0.3626], ["Si", 0.6182, 0.3733, 0.3649], ["Si", 0.8723, 0.1213, 0.3645], ["Si", 0.6229, 0.8799, 0.3645], ["Si", 0.8685, 0.627, 0.3641], ["Si", 0.9964, 0.2456, 0.3225], ["Si", 0.2496, 0.0002, 0.3243], ["Si", 0.9967, 0.7474, 0.3223], ["Si", 0.252, 0.5006, 0.321], ["Si", 0.4961, 0.2493, 0.3231], ["Si", 0.7494, 0.9991, 0.3225], ["Si", 0.5008, 0.7514, 0.3233], ["Si", 0.7462, 0.4977, 0.3239], ["Si", 0.125, 0.125, 0.2822], ["Si", 0.375, 0.375, 0.2822], ["Si", 0.125, 0.625, 0.2822], ["Si", 0.375, 0.875, 0.2822], ["Si", 0.625, 0.125, 0.2822], ["Si", 0.875, 0.375, 0.2822], ["Si", 0.625, 0.625, 0.2822], ["Si", 0.875, 0.875, 0.2822], ["Si", 0.0, 0.0, 0.2419], ["Si", 0.25, 0.25, 0.2419], ["Si", 0.0, 0.5, 0.2419], ["Si", 0.25, 0.75, 0.2419], ["Si", 0.5, 0.0, 0.2419], ["Si", 0.75, 0.25, 0.2419], ["Si", 0.5, 0.5, 0.2419], ["Si", 0.75, 0.75, 0.2419], ["Si", 0.125, 0.375, 0.2016], ["Si", 0.375, 0.125, 0.2016], ["Si", 0.125, 0.875, 0.2016], ["Si", 0.375, 0.625, 0.2016], ["Si", 0.625, 0.375, 0.2016], ["Si", 0.875, 0.125, 0.2016], ["Si", 0.625, 0.875, 0.2016], ["Si", 0.875, 0.625, 0.2016], ["Si", 0.0, 0.25, 0.1613], ["Si", 0.25, 0.0, 0.1613], ["Si", 0.0, 0.75, 0.1613], ["Si", 0.25, 0.5, 0.1613], ["Si", 0.5, 0.25, 0.1613], ["Si", 0.75, 0.0, 0.1613], ["Si", 0.5, 0.75, 0.1613], ["Si", 0.75, 0.5, 0.1613], ["Si", 0.125, 0.125, 0.1209], ["Si", 0.375, 0.375, 0.1209], ["Si", 0.125, 0.625, 0.1209], ["Si", 0.375, 0.875, 0.1209], ["Si", 0.625, 0.125, 0.1209], ["Si", 0.875, 0.375, 0.1209], ["Si", 0.625, 0.625, 0.1209], ["Si", 0.875, 0.875, 0.1209], ["Si", 0.0004, 0.9999, 0.0816], ["Si", 0.2521, 0.2497, 0.0818], ["Si", 0.0006, 0.4998, 0.0796], ["Si", 0.2526, 0.7473, 0.08], ["Si", 0.5024, 0.9985, 0.0793], ["Si", 0.7501, 0.2511, 0.0794], ["Si", 0.502, 0.4988, 0.0806], ["Si", 0.7487, 0.7514, 0.0797], ["Si", 0.1344, 0.3774, 0.0408], ["Si", 0.377, 0.1282, 0.041], ["Si", 0.1237, 0.8728, 0.0418], ["Si", 0.3803, 0.6238, 0.0394], ["Si", 0.6238, 0.3752, 0.0383], ["Si", 0.8836, 0.1296, 0.0404], ["Si", 0.6253, 0.8742, 0.0365], ["Si", 0.8745, 0.6262, 0.0391], ["Si", 0.0336, 0.2329, 0.0006], ["Si", 0.2341, 0.0144, 0.0045], ["Si", 0.9842, 0.7727, 0.9991], ["Si", 0.2758, 0.4843, 0.9982], ["Si", 0.4758, 0.2712, 0.9984], ["Si", 0.7809, 0.9845, 0.0016], ["Si", 0.5197, 0.7226, 0.9961], ["Si", 0.7303, 0.519, 0.9982], ["O", 0.8744, 0.8746, 0.4173], ["La", 0.1755, 0.4826, 0.4823], ["O", 0.009, 0.5414, 0.5163], ["Ca", 0.5471, 0.6558, 0.8936], ["O", 0.794, 0.4663, 0.9585], ["O", 0.2207, 0.245, 0.8712], ["La", 0.8082, 0.5254, 0.4824], ["Ca", 0.7052, 0.125, 0.8333], ["O", 0.1763, 0.0527, 0.6722], ["Ca", 0.2062, 0.2561, 0.6803], ["La", 0.6606, 0.6037, 0.621], ["O", 0.8826, 0.8797, 0.9873], ["Ca", 0.4013, 0.0441, 0.6436], ["Ca", 0.3654, 0.7087, 0.6494], ["O", 0.214, 0.5472, 0.96], ["La", 0.3088, 0.4309, 0.6001], ["O", 0.6289, 0.1359, 0.8923], ["Ca", 0.246, 0.7561, 0.9281], ["La", 0.1851, 0.0796, 0.9123], ["La", 0.7556, 0.351, 0.708], ["O", 0.4514, 0.9628, 0.4441], ["O", 0.7247, 0.212, 0.5729], ["O", 0.8677, 0.9728, 0.8338], ["Ca", 0.0046, 0.2674, 0.8603], ["O", 0.315, 0.4753, 0.528], ["Ca", 0.514, 0.5388, 0.5216], ["O", 0.6812, 0.4117, 0.5152], ["O", 0.4536, 0.966, 0.7085], ["O", 0.7096, 0.7269, 0.4464], ["La", 0.7334, 0.812, 0.815], ["O", 0.3632, 0.3869, 0.4169], ["La", 0.906, 0.0928, 0.7559], ["O", 0.0265, 0.571, 0.7195], ["Ca", 0.7715, 0.0191, 0.5935], ["O", 0.9347, 0.225, 0.5151], ["O", 0.6031, 0.0233, 0.6296], ["O", 0.0461, 0.194, 0.8012], ["O", 0.9842, 0.2571, 0.7169], ["O", 0.7321, 0.2112, 0.7707], ["O", 0.1333, 0.1219, 0.9876], ["O", 0.3259, 0.8764, 0.6107], ["O", 0.4652, 0.593, 0.5917], ["O", 0.5017, 0.4642, 0.8687], ["O", 0.1253, 0.6091, 0.4136], ["O", 0.1769, 0.648, 0.5958], ["La", 0.4428, 0.2674, 0.8829], ["La", 0.9608, 0.6835, 0.5671], ["Ca", 0.0811, 0.9757, 0.8208], ["O", 0.99, 0.3023, 0.9609], ["La", 0.5412, 0.979, 0.9299], ["O", 0.3599, 0.7219, 0.872], ["La", 0.6529, 0.424, 0.8114], ["O", 0.2097, 0.4681, 0.7894], ["Ca", 0.6837, 0.8268, 0.5076], ["O", 0.1953, 0.2562, 0.4477], ["O", 0.1103, 0.3584, 0.6228], ["O", 0.8018, 0.3168, 0.8637], ["O", 0.4642, 0.7623, 0.9535], ["O", 0.8854, 0.5262, 0.6041], ["O", 0.2733, 0.7618, 0.4445], ["O", 0.6269, 0.621, 0.9841], ["Ca", 0.2362, 0.9575, 0.4646], ["Ca", 0.6471, 0.9244, 0.6847], ["O", 0.3851, 0.0261, 0.8875], ["O", 0.4939, 0.2446, 0.8175], ["La", 0.0677, 0.5603, 0.652], ["O", 0.3891, 0.2654, 0.6353], ["O", 0.8574, 0.9869, 0.6958], ["O", 0.3581, 0.7319, 0.7709], ["O", 0.7741, 0.6715, 0.5351], ["Ca", 0.3656, 0.5741, 0.8239], ["O", 0.9801, 0.444, 0.4386], ["La", 0.249, 0.9373, 0.7287], ["O", 0.5593, 0.4692, 0.747], ["La", 0.7737, 0.2509, 0.9276], ["O", 0.5926, 0.9623, 0.8032], ["O", 0.9799, 0.033, 0.5979], ["O", 0.7834, 0.2827, 0.4429], ["La", 0.0136, 0.411, 0.7668], ["O", 0.7866, 0.988, 0.5273], ["O", 0.0429, 0.0271, 0.4446], ["Ca", 0.1227, 0.8924, 0.6305], ["O", 0.7434, 0.0384, 0.9585], ["O", 0.3733, 0.3756, 0.9846], ["O", 0.4897, 0.7475, 0.5112], ["O", 0.5261, 0.2109, 0.9581], ["O", 0.5727, 0.7227, 0.6705], ["La", 0.5546, 0.6777, 0.7414], ["O", 0.5199, 0.54, 0.4476], ["Ca", 0.9982, 0.0269, 0.5318], ["La", 0.7187, 0.1943, 0.5086], ["La", 0.887, 0.925, 0.9041], ["O", 0.7401, 0.7871, 0.7448], ["O", 0.0292, 0.723, 0.9564], ["O", 0.2858, 0.9529, 0.9642], ["La", 0.5161, 0.1341, 0.7535], ["O", 0.6274, 0.4436, 0.6568], ["O", 0.6765, 0.8372, 0.8892], ["O", 0.6215, 0.1234, 0.4199], ["Ca", 0.9688, 0.1211, 0.6601], ["O", 0.104, 0.9037, 0.8861], ["O", 0.5873, 0.6545, 0.8165], ["La", 0.4049, 0.8903, 0.8297], ["O", 0.1899, 0.7683, 0.6885], ["O", 0.5983, 0.2213, 0.6983], ["O", 0.9536, 0.1198, 0.904], ["Ca", 0.987, 0.2323, 0.4513], ["O", 0.8224, 0.4764, 0.7755], ["O", 0.8289, 0.2631, 0.6458], ["O", 0.0372, 0.9077, 0.7588], ["O", 0.1697, 0.8989, 0.5236], ["O", 0.3326, 0.237, 0.7331], ["O", 0.2925, 0.5125, 0.6735], ["Ca", 0.6174, 0.2367, 0.6303], ["La", 0.9146, 0.3224, 0.5864], ["Ca", 0.483, 0.7482, 0.4463], ["O", 0.9518, 0.7516, 0.64], ["Ca", 0.0059, 0.5109, 0.9611], ["O", 0.2757, 0.0168, 0.7959], ["La", 0.3151, 0.7703, 0.5539], ["Ca", 0.2296, 0.6078, 0.7349], ["La", 0.9346, 0.7869, 0.7121], ["Ca", 0.261, 0.2414, 0.7979], ["Ca", 0.4527, 0.3808, 0.695]]}, "definitions": "The barrier for holes is the channel's valence edge less the insulator's, and that for electrons is the insulator's conduction edge less the channel's. By our own rule, the glass's valence edge passes over one filled level for every 20 anions, which in oxides usually puts it 0.2 to 0.7 eV under the highest, and with nitrogen can put it further. Its conduction edge passes over up to as many empty levels that are spread over fewer than ten atoms.", "run_times": ["r²SCAN and HSE06 on the channel's crystal in our DFT code (8 atoms): 26 s on 16 vCPUs (Intel Xeon).", "melt, quench and vibrations of the glass with PET-MAD, 6 runs (99 atoms): 1,906 to 2,664 s each on 4 vCPUs (AMD EPYC).", "r²SCAN relaxation of the glass in our DFT code, 6 runs (99 atoms): 201 to 595 s each on 16 vCPUs (AMD EPYC).", "levels of the glass in our DFT code, once with HSE06 and twice with dielectric-dependent PBE0, 6 runs (99 atoms): 333 to 953 s each on 16 vCPUs (AMD EPYC, Intel Xeon).", "melt and quench of the insulator on the channel with PET-MAD, 10 runs (212 atoms): 420 to 1,772 s each on 16 vCPUs (AMD EPYC, Intel Xeon).", "r²SCAN relaxation of the stack in our DFT code, 10 runs (212 atoms): 165 to 870 s each on 16 vCPUs (AMD EPYC, Intel Xeon)."]}